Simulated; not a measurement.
{"formula": "Sc4C3", "space_group": "I-43d", "property": "self-trapping of a carrier as a small polaron", "of": {"carrier": "hole"}, "method": {"name": "r²SCAN supercell at one k-point, searched from several distortions in PBEsol, with the carrier's self-interaction avoided by taking its energy from an orbital of the distorted, neutral cell and its forces from a run with a twentieth of it", "program": "VASP 6.6.1, with our DFT code for the permittivities", "known_error": "In 34 cases in oxides and halides, of which only three were free holes, it agreed with measurement on whether a carrier traps itself."}, "notes": ["A starting distortion around a single atom was calculated for C and Sc.", "The remaining notes are on the crystal's structure and ground state.", "In an intermetallic compound, boride, carbide or silicide of a transition metal, the gap in r²SCAN can be too wide as well as too narrow."], "values": {"trapping_energy_eV": 0.0}, "structure": {"cell": {"a": 7.203}, "sites": [["Sc", "16c", 0.0491, 0.0491, 0.0491], ["C", "12a", 0.375, 0, 0.25]], "relaxed_in": "r²SCAN", "starting_structure": "a calculated one from the Materials Project"}, "ground_state": {"method": "r²SCAN", "program": "our DFT code", "energy_above_hull_meV_per_atom": 0, "magnetic_order": "none"}, "notes_on_the_results": {"notes": ["The supercell has 56 atoms, and its images lie 10.2 Å apart. In that cell, at one mean-value k-point, away from Γ, VASP relaxed two starting distortions with PBEsol, in which none bound the hole, and then the likeliest of them with r²SCAN. In r²SCAN, at that k-point, the undistorted cell's highest filled orbital is 54% on Sc and 46% on C, counting only what lies within spheres about the atoms.", "No self-trapped hole was found. From the likeliest starting structure it spread too far to count as localised in both functionals, even when the forces that it exerts on the atoms were artificially increased. So the trapping energy is given as 0. A large polaron, wider than the cell, isn't ruled out."]}, "run_times": {"this_property": ["Our DFT code, r²SCAN single point (14 atoms, 4×4×4 k-mesh): 8 s on 4 vCPUs (AMD EPYC).", "Our DFT code, r²SCAN DFPT Γ-point phonons, permittivity and Born charges with their ground state (14 atoms, 6×6×6 k-mesh, 10×10×10 k-mesh for the density and further k-points of its own for the field's response): 57 s on 16 vCPUs (AMD EPYC)."]}}